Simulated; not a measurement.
{"formula": "CaHfO3", "space_group": "Imma", "property": "spin–orbit splittings at the band edges", "method": {"name": "r²SCAN with spin–orbit coupling", "program": "dft", "known_error": "In our tests on 11 semiconductors with no atom heavier than tellurium, r²SCAN's split-off energies were typically 5% under the measured ones (in Carrier and Wei, arXiv:cond-mat/0403409), while its gaps are usually too narrow, and its spin splittings have had only one test against measurement (Sakano et al., arXiv:1205.3005)."}, "notes": ["The bands, and so the gap, were made self-consistent with spin–orbit coupling, with no atom moved.", "The crystal has an inversion, which with time reversal keeps every level twofold, so no band's spins are split.", "The remaining notes are on the crystal's structure and ground state.", "The gap in r²SCAN is typically 20 to 30% too narrow, by our tests."], "caution": "The crystal's structure or ground state is in some doubt; see the notes after the results.", "structure": {"cell": {"a": 5.72, "b": 7.972, "c": 5.645}, "sites": [["Ca", "4e", 0, 0.25, 0.4762], ["Hf", "4a", 0, 0, 0], ["O", "4e", 0, 0.25, 0.887], ["O", "8g", 0.25, 0.0629, 0.25]], "relaxed_in": "r²SCAN", "starting_structure": "a calculated one from the Alexandria database"}, "values": {"r²SCAN_gap_without_the_coupling_eV": 4.6, "r²SCAN_gap_with_the_coupling_eV": 4.57, "valence_top_at": "Γ", "conduction_bottom_at": "Γ", "valence_spin_splitting_meV": 0, "valence_spin_splitting_coefficient_α_eV_Å": 0, "conduction_spin_splitting_meV": 0, "conduction_spin_splitting_coefficient_α_eV_Å": 0}, "ground_state": {"method": "r²SCAN", "program": "dft", "energy_above_hull_meV_per_atom": 25, "magnetic_order": "none"}, "notes_on_the_results": {"notes": ["Without the coupling, neither edge is a threefold level that lies clear of the other bands, so no split-off energy is given.", "The remaining notes are on the crystal's structure and ground state.", "The crystal lies 25 meV per atom above another structure of this formula, one from the Materials Project in space group Pnma."]}, "run_times": {"this_property": ["r²SCAN+SOC single point with band energies (10 atoms, 4×4×4 k-mesh, with a search for the band edges over many further k-points): 7 s on 16 vCPUs (AMD EPYC)."]}}